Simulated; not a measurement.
{"formula": "CaScAlSiO6", "space_group": "C2", "property": "phonon spectrum", "method": {"name": "harmonic phonons by finite displacements in r²SCAN", "program": "The DFT code for the forces and phonopy 4.13 for the interpolation, with our own scripts for the force constants and sums", "known_error": "In our tests of r²SCAN on insulators without moments, the highest optical frequency at Γ, without any longitudinal shift, was typically 1.3% from the measured one (91 crystals) and the entropy at 298 K 1.2% (62), with nine in ten within about 6 and 4%, but one soft polar mode was 30% too low."}, "notes": ["The force constants are from frozen waves at 6 distinct wavevectors, on a superlattice that is at least 10 Å across.", "The LO–TO splitting is from Born charges and ε∞ found by perturbation theory with r²SCAN.", "The optical frequencies at Γ are without the shift of the longitudinal modes.", "The sums over the modes are given whether or not the crystal survives to each temperature, and leave out anharmonicity and thermal expansion.", "An instability between the calculated wavevectors could be missed, as could a weak one to a uniform strain.", "The Debye temperature is that of a Debye spectrum with the same mean frequency, and can lie far from the usual one, which rests on the sound waves.", "The dispersion's lines are in the reciprocal axes of the conventional cell, and run from Γ up to the wave that doubles the primitive cell. A point with * is interpolated, which is least sure for the lowest branches, and can make a real mode imaginary. At ζ = 0 the longitudinal modes have their shift for that direction.", "Wavevectors q are in the reciprocal axes of the conventional cell.", "The remaining notes are on the crystal's structure and ground state.", "The gap in r²SCAN is typically 20 to 30% too narrow, by our tests."], "structure": {"cell": {"a": 9.913, "b": 8.987, "c": 5.466, "beta": 106.07}, "sites": [["Ca", "2a", 0, 0, 0], ["Ca", "2b", 0, 0.3779, 0.5], ["Sc", "2a", 0, 0.5903, 0], ["Sc", "2b", 0, 0.7828, 0.5], ["Al", "4c", 0.2109, 0.094, 0.5172], ["Si", "4c", 0.2071, 0.2777, 0.0146], ["O", "4c", 0.1062, 0.5935, 0.3822], ["O", "4c", 0.121, 0.7755, 0.8963], ["O", "4c", 0.1291, 0.9283, 0.4081], ["O", "4c", 0.1386, 0.4386, 0.9254], ["O", "4c", 0.146, 0.1709, 0.7626], ["O", "4c", 0.1475, 0.2117, 0.2439]], "relaxed_in": "r²SCAN", "starting_structure": "a calculated one from the Alexandria database"}, "values": {"has_imaginary_modes": false, "highest_frequency_cm-1": 1048, "optical_frequencies_at_gamma_cm-1": [109, 131, 138, 150, 160, 169, 187, 205, 209, 215, 219, 233, 241, 256, 272, 274, 276, 292, 295, 301, 316, 321, 324, 346, 349, 354, 369, 372, 385, 404, 405, 409, 446, 466, 479, 486, 497, 525, 529, 541, 553, 588, 616, 626, 648, 751, 777, 813, 831, 874, 899, 902, 918, 946, 949, 962, 972], "highest_longitudinal_frequency_at_gamma_cm-1": 1048, "frequencies_at_zone_boundary_cm-1": {"q = (1/2, 1/2, 0)": [82, 95, 110, 116, 140, 146, 152, 158, 165, 174, 197, 218, 222, 225, 243, 251, 259, 273, 274, 285, 293, 300, 306, 317, 329, 330, 342, 354, 360, 365, 375, 385, 404, 422, 434, 437, 462, 470, 480, 497, 510, 536, 545, 560, 598, 626, 634, 644, 764, 778, 820, 851, 895, 898, 902, 918, 950, 952, 966, 1040], "q = (1, 0, 0)": [95, 122, 125, 126, 131, 137, 149, 174, 189, 196, 212, 215, 226, 238, 240, 246, 269, 278, 282, 289, 299, 299, 304, 312, 322, 331, 342, 346, 355, 366, 374, 385, 394, 424, 433, 450, 457, 459, 484, 487, 502, 512, 517, 587, 618, 624, 637, 642, 764, 783, 817, 868, 874, 898, 901, 920, 942, 948, 979, 1048], "q = (1/2, 1/2, 1/2)": [98, 123, 138, 143, 152, 160, 167, 183, 195, 198, 207, 219, 226, 238, 240, 249, 262, 265, 275, 285, 292, 298, 306, 310, 321, 330, 338, 350, 355, 364, 368, 374, 408, 418, 424, 444, 455, 465, 487, 494, 519, 534, 538, 561, 606, 623, 629, 646, 760, 771, 814, 844, 885, 904, 919, 929, 948, 962, 988, 999], "q = (0, 0, 1/2)": [98, 103, 120, 123, 141, 141, 157, 165, 203, 207, 212, 222, 224, 231, 242, 247, 251, 260, 269, 283, 290, 300, 300, 308, 318, 328, 344, 349, 354, 356, 386, 386, 391, 407, 429, 451, 460, 477, 482, 488, 526, 535, 566, 574, 606, 626, 627, 635, 769, 772, 817, 829, 885, 900, 920, 936, 947, 955, 971, 1010], "q = (1, 0, 1/2)": [133, 137, 154, 155, 160, 170, 184, 187, 195, 198, 207, 210, 217, 222, 243, 258, 260, 267, 276, 284, 296, 298, 308, 318, 323, 337, 349, 350, 352, 354, 371, 392, 414, 416, 436, 437, 446, 462, 473, 498, 512, 527, 547, 547, 586, 596, 649, 657, 761, 766, 816, 851, 896, 900, 920, 926, 948, 969, 981, 1006]}, "dispersion_cm-1": {"(ζ, 0, 0)": {"ζ = 0": [0, 0, 0, 109, 131, 143, 150, 161, 169, 187, 205, 209, 215, 219, 233, 242, 267, 272, 276, 288, 292, 298, 301, 321, 324, 326, 349, 351, 361, 372, 385, 399, 404, 405, 418, 446, 467, 479, 486, 497, 529, 541, 542, 553, 597, 616, 626, 649, 766, 777, 831, 847, 899, 901, 912, 918, 949, 956, 972, 1019], "ζ = 1/2*": [70, 79, 118, 125, 129, 145, 150, 154, 158, 199, 204, 213, 219, 228, 234, 242, 256, 275, 277, 289, 293, 311, 313, 320, 323, 334, 342, 350, 359, 374, 377, 384, 411, 419, 426, 430, 465, 474, 480, 491, 513, 524, 532, 570, 605, 623, 634, 648, 770, 773, 825, 852, 897, 900, 904, 917, 944, 949, 977, 1034], "ζ = 1": [95, 122, 125, 126, 131, 137, 149, 174, 189, 196, 212, 215, 226, 238, 240, 246, 269, 278, 282, 289, 299, 299, 304, 312, 322, 331, 342, 346, 355, 366, 374, 385, 394, 424, 433, 450, 457, 459, 484, 487, 502, 512, 517, 587, 618, 624, 637, 642, 764, 783, 817, 868, 874, 898, 901, 920, 942, 948, 979, 1048]}, "(0, ζ, 0)": {"ζ = 0": [0, 0, 0, 109, 131, 138, 150, 160, 169, 187, 205, 211, 216, 231, 241, 249, 256, 272, 274, 276, 292, 295, 301, 316, 322, 328, 346, 354, 354, 369, 384, 395, 404, 409, 410, 466, 477, 486, 496, 513, 525, 535, 553, 563, 588, 620, 629, 648, 751, 786, 813, 849, 874, 902, 902, 928, 946, 950, 962, 1048], "ζ = 1/2*": [72, 92, 127, 128, 132, 141, 146, 163, 167, 174, 192, 213, 224, 235, 246, 250, 258, 263, 279, 279, 291, 303, 312, 312, 329, 332, 345, 350, 358, 365, 372, 387, 395, 421, 423, 464, 464, 478, 487, 494, 506, 528, 531, 577, 608, 624, 636, 642, 756, 786, 815, 858, 873, 900, 901, 924, 943, 958, 965, 1046], "ζ = 1": [95, 122, 125, 126, 131, 137, 149, 174, 189, 196, 212, 215, 226, 238, 240, 246, 269, 278, 282, 289, 299, 299, 304, 312, 322, 331, 342, 346, 355, 366, 374, 385, 394, 424, 433, 450, 457, 459, 484, 487, 502, 512, 517, 587, 618, 624, 637, 642, 764, 783, 817, 868, 874, 898, 901, 920, 942, 948, 979, 1048]}, "(0, 0, ζ)": {"ζ = 0": [0, 0, 0, 109, 131, 140, 151, 161, 170, 187, 205, 209, 215, 219, 233, 242, 256, 272, 275, 287, 292, 296, 307, 316, 321, 324, 347, 349, 357, 372, 373, 385, 405, 405, 446, 455, 479, 486, 497, 519, 529, 541, 552, 564, 595, 616, 626, 653, 760, 777, 816, 831, 875, 899, 918, 942, 949, 950, 972, 1010], "ζ = 1/4*": [63, 65, 112, 129, 135, 155, 162, 172, 191, 192, 194, 207, 216, 224, 225, 244, 253, 258, 264, 284, 288, 297, 304, 307, 329, 330, 346, 350, 360, 371, 372, 384, 402, 415, 426, 459, 478, 481, 492, 498, 519, 542, 551, 574, 597, 615, 636, 646, 762, 777, 817, 830, 877, 908, 915, 940, 945, 952, 972, 1010], "ζ = 1/2": [98, 103, 120, 123, 141, 141, 157, 165, 203, 207, 212, 222, 224, 231, 242, 247, 251, 260, 269, 283, 290, 300, 300, 308, 318, 328, 344, 349, 354, 356, 386, 386, 391, 407, 429, 451, 460, 477, 482, 488, 526, 535, 566, 574, 606, 626, 627, 635, 769, 772, 817, 829, 885, 900, 920, 936, 947, 955, 971, 1010]}}, "density_of_states": {"bin_width_cm-1": 100, "percent_of_modes": [2, 15, 20, 17, 13, 8, 6, 3, 5, 10, 2]}, "mean_frequency_cm-1": 449, "mean_frequency_by_element_cm-1": {"Ca": 207, "Sc": 298, "Al": 481, "Si": 588, "O": 486}, "debye_temperature_of_the_mean_frequency_K": 861, "widest_gap_cm-1": 89, "branch_groups": [{"branches": 48, "range_cm-1": [0, 662], "kinetic_energy_percent": {"O": 57, "Ca": 12, "Sc": 12}}, {"branches": 2, "range_cm-1": [751, 786], "kinetic_energy_percent": {"O": 75, "Al": 23}}, {"branches": 10, "range_cm-1": [813, 1048], "kinetic_energy_percent": {"O": 70, "Si": 22}}], "zero_point_energy_meV_per_atom": 83.5, "vibrational_free_energy_meV_per_atom": {"50 K": 83, "100 K": 83, "200 K": 76, "298 K": 64, "600 K": -7, "1000 K": -154}, "vibrational_entropy_J_per_K_mol_atoms": {"50 K": 0.5, "100 K": 2.8, "200 K": 9.2, "298 K": 15.2, "600 K": 29.1, "1000 K": 41.0}, "isochoric_heat_capacity_J_per_K_mol_atoms": {"50 K": 1.5, "100 K": 5.8, "200 K": 12.9, "298 K": 17.1, "600 K": 22.2, "1000 K": 23.8}, "isochoric_specific_heat_at_298_K_J_per_g_K": 0.723, "mean_on_site_force_constant_N_per_m": {"Ca": 121, "Sc": 287, "Al": 455, "Si": 725, "O": 286}, "rms_displacement_along_one_axis_at_298_K_Å": {"Ca": 0.086, "Sc": 0.065, "Al": 0.065, "Si": 0.061, "O": 0.079}, "rms_displacement_along_one_axis_at_0_K_Å": {"Ca": 0.049, "Sc": 0.04, "Al": 0.043, "Si": 0.04, "O": 0.055}, "rms_displacement_by_axis_at_298_K_Å": {"Ca": {"a": 0.104, "b": 0.076, "c": 0.082}, "Sc": {"a": 0.069, "b": 0.064, "c": 0.062}, "Al": {"a": 0.062, "b": 0.069, "c": 0.064}, "Si": {"a": 0.06, "b": 0.064, "c": 0.061}, "O": {"a": 0.078, "b": 0.082, "c": 0.078}}}, "ground_state": {"method": "r²SCAN", "program": "dft", "energy_above_hull_meV_per_atom": 12, "magnetic_order": "none"}, "notes_on_the_results": {"notes": ["The zone's boundary is listed only where a wave doubles the cell. The softest mode there has 30% of its kinetic energy on Ca, 28% on O, 21% on Sc and 11% on Al. Ca moves furthest."]}, "run_times": {"this_property": ["r²SCAN single point, 65 runs (20 atoms, 64 k-points): 18 to 32 s each on 4 vCPUs (AMD EPYC), summing to 25 min.", "r²SCAN single point, 212 runs (40 atoms, 32 k-points): 9 to 29 s each on 16 vCPUs, summing to 63 min.", "r²SCAN DFPT permittivity and Born charges with their ground state (20 atoms, 45 k-points, further k-points of its own for the field's response): 16 s on 16 vCPUs (AMD EPYC).", "phonopy, phonon spectrum and thermal properties from given force constants (20 atoms): 5 s on 4 vCPUs (AMD EPYC).", "phonopy, phonon density of states from given force constants (20 atoms): 3 s on 4 vCPUs (AMD EPYC).", "phonopy, phonon dispersion from given force constants (20 atoms): 2 s on 4 vCPUs (AMD EPYC).", "Together these used 19 vCPU-hours."]}}